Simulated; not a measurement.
{"film": "Ir", "face": "Ir(211)", "precursor": "Ir(C2H4)2(acac)", "co_reactants": ["H2O"], "abbreviations": {"Hacac": "acetylacetone (enol), C5H8O2", "acac": "acetylacetonate, C5H7O2"}, "about": "A calculated cycle of thermal atomic layer deposition (ALD), in growth on one face of the film itself, so it says nothing of nucleation on another material. Its values are calculated, and use a measurement only where they say so. The precursor and the process may never have been tried, and volatility wasn't calculated. * marks an adsorbed species, (g) a gas and (s) a solid. Formulas show which atoms are joined, and no multiple bonds.", "caveat": "In rev-vdW-DF2's tests of this slab with Cl, CO and an adatom, a finer k-mesh than the energies' moved an energy of adsorption by up to 0.008 eV (0.4%), a wider cell (where the site was the same) by 0.009 eV (0.5%), and more held layers by 0.02 eV (1.2%), where the percentages are of those energies' mean size.", "series": ["Thermal ALD on Ir(211) with H2O, in which the metal's precursor changes", "Thermal ALD on Ir(211) from Ir(C2H4)2(acac), in which the co-reactant changes", "Thermal ALD from Ir(C2H4)2(acac) and H2O, in which the film or its face changes"], "conditions": "Ir(C2H4)2(acac) at 10 Pa for 2 s, then H2O at 100 Pa for 10 s, each followed by 5 s in vacuum.", "method": {"slab": "The slab was cut from the crystal at rev-vdW-DF2's lattice (a = 3.859 Å), and is 8.5 Å thick, with its lowest 50% of atoms held. It has (111) terraces three atoms wide, between (100) steps.", "dft": "Plane-wave PAW DFT in our DFT code. Each adsorbed fragment and each step was calculated alone on a slab about 11 to 14 Å wide. Learned potentials proposed poses and paths, and rev-vdW-DF2 gave the structures and the adsorbates' harmonic vibrations. r²SCAN+rVV10, optB88-vdW and RPBE are single points on those. optB88-vdW is close kin to rev-vdW-DF2, so their agreement shows little. RPBE has no dispersion, and can leave a molecule unbound on those structures, which acts as a false barrier to its landing, so its kinetics means little for bulky precursors.", "network": "The steps were listed by rule: the loss of each ligand, the scissions of small fragments, chosen transfers of H and of ligands, and the ways to volatile products. A step outside that list may be faster. A metal complex or silane that any of our cycles doses is taken only in the pose in which it lands, even where a step makes it on the face. Some have a form that is lower by 0.2 to about 2 eV, so such a step can be far too slow. A larger ligand breaks down only by the one or two routes that a rough search with the learned potential PET-MAD found easiest, and takes H in one order. That choice matters: for one Ru precursor, adding other cycles' carbon fragments cut the growth 7 to 600 times, and the precursor's own deposition thousands of times.", "rates": "Harmonic transition-state theory, on the adsorbates' own modes less a saddle's lowest, with those under 50 cm⁻¹ raised to that, and ideal gases with their full entropy. There's no tunnelling, and equivalent paths count once. Diffusion and a molecule's landing in its adsorbed state are assumed to have no barrier. An atom joins or leaves a solid, with no barrier, as a bare adatom. On a flat face a lone one usually lies well above the solid, so the last ligand may leave more easily at a real step or island. A metal atom can also do so with one of the face's O, as at a kink, and in a further run with one halogen. Either can give etching, which may or may not be real. Where DFT's layers of a compound film's own elements, or of Al or Zn, gather into islands, atoms also pass straight between those and the solids, which can speed etching as well as growth, though a step's values are a lone adatom's. Other atoms first have to leave theirs.", "simulation": "Our own mean-field rate equations, with 15 sites a nm² and nothing fitted to measurements, ran from the clean face for up to 100 cycles. Residues can go on building up for thousands, so even a growth that isn't marked as still changing may later fall, or stop. By-products never return, one with a metal, Si or B but no C or H leaves no faster than its vapour pressure in that functional allows (where it isn't also a reactant, and the calculated solids and 100 Pa of O2 can make it up; RPBE's is often many powers of ten above the others', and can give false etching), and the face keeps its structure. In a cycle, residues stay on top and block the face, and a solid that their chemical potentials favour is only noted. The precursor was also run by itself, on the steps that all its cycles on this face share, and once more with its metal's carbides, nitrides, oxides and phosphides free to grow and one atomic layer of the film within reach. Any carbon of its own can also become graphite, with no barrier, in a third such run, and in no other. In those three its own O, and its N except on a nitride, are crowded as its other fragments are. No other solid has a surface of its own, so the model can miss the growth of an oxide that ends a real window. The cycles ended sooner only where they repeated exactly, or were very slow to integrate. Any others are marked as still changing if their deposit varied by over 5% plus 0.005 atoms a nm² in the last 30, unless they swing. A swing's mean can depend on the time steps. Bare foreign adatoms that are under 1e-20 a site name no solid, unless the face also holds islands of them, or bare carbon chains.", "crowding": "A fragment's binding weakens as in DFT's layers of it, or of one with the same two or more atoms other than H, and steeply beyond the densest, which a small cell can make too sharp for a large ligand. Any other, and NH3, is raised by the layer's spreading pressure times its van der Waals footprint, and if it's volatile by at most its binding. Any attraction in DFT's layers is left out, unless single atoms gather into islands. A gas with a calculated vapour pressure counts as volatile above 1e-4 Pa, a sharp switch that can itself start or stop the growth. Only this cycle's own layers lend their curves, so another cycle on this face may crowd the same fragment differently. A molecule that may lie on top of the layer takes almost no room, so one that evaporates slowly can pile up past a layer. A metal complex's saddle is raised as its reactants are, and any other by the mean of its two sides. There are no hydrogen bonds between unlike species, so NH3 and H2O are hindered too much. In 5678 of our rev-vdW-DF2 calculations of a fragment or a saddle in a layer of another, made after this rule was chosen, the mean rise was 0.52 eV, and 0.80 eV by this rule, whose mean error was 0.50 eV (77% of the rises' mean size). 40% of those layers were of O, CO, Cl or F, and 75% on pure metals. A full layer can jam, since a step's products need their whole size in it, which can give a false lack of growth. Growth can be very sensitive to those sizes: making one residue 7% smaller cut one cycle's a hundredfold, and giving fragments that differ only in H their own sizes, in place of one, moved some onsets by over 200 K, in several functionals alike. The model also assumes that H crowds only H, that bare metal atoms crowd only each other, that a co-reactant's own O, N, halogen, Si, B, Al or Zn species crowd only each other (but for O beside a halide or oxide precursor), and that all the rest crowd each other. In DFT's layers those groups do crowd each other. The assumption stands in for a real layer's defects and for reactions on top of it, so the groups' amounts can add up to more than a real face holds. One further run has a single group. Where a layer was calculated in two cells, and its lone fragment binds more strongly in the wider one than in the narrower, that gain is left out, as is any smaller repulsion."}, "checks_against_measurements": ["This model missed our pass mark against published processes (70% of each outcome right, and temperatures within 50 K, better than guessing their median and 75% in order). So did an earlier version, whose cases guided its changes. It ran at its own doses, on flat faces, and is fitted to no case, but wasn't built blind to any. Growth counted, self-limited or not, at any temperature that the paper tried, unless one foreign solid stayed favoured. The figures are rev-vdW-DF2's. Its new cases are too few for a pass. Of 6 processes that grew the metal, it grew it in 3, but all of those are just old cases with one more dose. In 6 that grew an oxide or a nitride, it grew no metal, but nothing else either. For 7 precursors, its temperatures of decomposition were a mean 219 K from the published ones (42% of the absolute temperature; +162 K with its sign), or 120 K (23%; +40 K) if their carbon can become graphite, against 85 K for guessing their median. Many of the published ones are only upper bounds, and one is disputed. On the old cases, which are no test of the changes, it grew the metal in 19 of the 24 that did (RPBE in 4, and rev-vdW-DF2 in 2 if every adsorbate crowds every other), and wrongly in 3 of the 11 that didn't. It was off by 78 K (16%; +58 K) in 18 lowest reported temperatures of growth, against 47 K for guessing, and by 267 K (50%; +255 K) in 8 of decomposition, or 126 K (24%; +37 K) with graphite, against 86 K. Temperatures outside 50 to 650 °C count as those ends, and without graphite 9 of the 15 precursors didn't decompose below 650 °C. Most of the processes that grew the metal burn the ligands of Ru, Rh or Ir, and none confirms the model's growth from a chloride, or of a silicide or an aluminide.", "Against the tabulated enthalpies of 26 whole reactions of 12 precursors (halides, carbonyls and RuO₄), for each molecule of precursor, the mean absolute error was 1.57 eV (47% of the mean size) in rev-vdW-DF2, 1.59 (47%) in r²SCAN+rVV10, 1.94 (57%) in optB88-vdW and 1.76 (52%) in RPBE. Every one was too far uphill in every method, so the methods' spread doesn't show this error. VASP repeated three of them in all but RPBE, and was a further 0.05 to 0.36 eV uphill (2% to 13% of the error). In rev-vdW-DF2, 93 differences between them of over 0.3 eV (5.1 on average) were 15% off, and 95% had the right sign. So rev-vdW-DF2 missed our pass mark (0.5 eV and 15%). For 3 that burn two precursors' ligands, the mean absolute error was 5.53 eV (8.9% of the mean size) in rev-vdW-DF2, 4.46 (7.1%) in r²SCAN+rVV10, 5.67 (9.1%) in optB88-vdW and 4.88 (7.8%) in RPBE. So rev-vdW-DF2 missed our pass mark (the same).", "Against 15 barriers of small molecules on Ru, Rh, Ir and NiAl, derived from measurements (three are those of functionals that match molecular beams, one of them RPBE), the mean absolute error was 0.41 eV (46% of the mean size) in rev-vdW-DF2, 0.50 (55%) in r²SCAN+rVV10, 0.35 (39%) in optB88-vdW and 0.16 (18%) in RPBE. On average rev-vdW-DF2 put the 7 from the gas 0.56 eV (77%) too low, the 5 splittings on the surface 0.29 eV (31%) too low and the 3 recombinations 0.28 eV (22%) too high. In rev-vdW-DF2, 29 differences between them of over 0.2 eV (0.87 on average) were 58% off, and 86% had the right sign. So rev-vdW-DF2 missed our pass mark (0.2 eV and 25%, with differences under 50% off and 85% right in sign). RPBE met it. Trends between faces are barely tested. No measured case had a halogen, a precursor or a large ligand, or was on Mo or a silicide.", "Against 9 binding energies of H, O and small molecules on Ru, Rh and Ir, derived from measurements, the mean absolute error was 0.33 eV (29% of the mean size) in rev-vdW-DF2, 0.49 (43%) in r²SCAN+rVV10, 0.33 (29%) in optB88-vdW and 0.29 (25%) in RPBE. In rev-vdW-DF2, all of them were too strong. RPBE's error is mostly that of NH₃ and two alkanes, which it binds too weakly or not at all. In rev-vdW-DF2, 7 differences between them of over 0.2 eV (0.61 on average) were 25% off, and 100% had the right sign. So rev-vdW-DF2 missed our pass mark (0.2 eV and 25%, with differences under 50% off and 85% right in sign). Trends between faces are barely tested. No measured case had a halogen, a precursor or a large ligand, or was on Mo or a compound."], "this_network": {"fragments": 60, "steps": {"with a saddle": 88, "with no saddle on their lowest proposed path": 2}, "layers": 12}, "how_steps_are_given": "Each functional's list is the reaction energy and the barrier (electronic, in eV), and log10 of the rate constant per second at 200, 300 and 400 °C. All are for the bare face, and count from reactants that lie apart, so crowding changes them. A rate is the constant times each reactant's coverage, and a landing's is for one site at its dose's pressure. The bonds and the prefactor are rev-vdW-DF2's, and the prefactor goes with the electronic barrier at 300 °C. The lists of fastest steps rank only scissions, chosen transfers and desorption, and not additions or most other reverse steps, which may be faster.", "cycle": {"simulation": "rev-vdW-DF2's at 325 °C", "outcome": "self-limited growth", "its last cycle's balance for each Ir atom, to two figures, without traces but with side reactions, which an endless supply of gas can make huge": "Ir(C2H4)2(acac)(g) + 9.4 H2O(g) → Ir(s) + 0.75 C2H4(g) + 3.9 CO2(g) + 3.5 CO(g) + 15 H2(g)", "route": "One closed route along that cycle's net flows, for one unit of Ir. Others run beside it, so its net reaction needn't be the balance.", "net": {"reaction": "Ir(C2H4)2(acac)(g) + 7 H2O(g) → Ir(s) + 9 CO(g) + 29/2 H2(g)", "electronic energy, and free energy at 200, 300 and 400 °C with each gas at 1 bar, in eV": {"rev-vdW-DF2": [14.25, 1.29, -0.75, -2.81], "r²SCAN+rVV10": [16.01, 3.05, 1.01, -1.05], "optB88-vdW": [13.44, 0.48, -1.56, -3.62], "RPBE": [12.79, -0.17, -2.21, -4.27]}, "agreement": "The functionals disagree on the sign at 300 °C, where they differ by up to 3.22 eV, or 233% of its mean size.", "by_other_methods": {"about": "Enthalpy at 298 K, partly from measurement. The gases and the solid's free atoms are in each method, in Gaussians, with rev-vdW-DF2's vibrations. The atoms condense by their elements' measured enthalpies of sublimation (CRC Handbook, 2000), and a compound forms from its elements in rev-vdW-DF2. It has no spin–orbit coupling, whose lowering of a heavy atom would put deposition further downhill. No rate or simulation uses it. Against the tabulated enthalpies of 12 reductions of gaseous halides and oxides by H₂, the mean absolute error was 0.46 eV (20% of the mean size) in ωB97M-V, 0.55 (23%) in ωB97M(2) and 0.35 (15%) in CCSD(T). So ωB97M-V missed our pass mark (0.5 eV and 15%). On the 26 reactions by which the slabs' methods were checked, the mean absolute error was 0.72 eV (21% of the mean size) in ωB97M-V, 0.85 (25%) in ωB97M(2) and 0.32 (9.4%) in CCSD(T). On the 3 that burn ligands, the mean absolute error was 1.68 eV (2.7% of the mean size) in ωB97M-V, 1.68 (2.7%) in ωB97M(2) and 0.32 (2.1%) in CCSD(T) (on the 1 that gave a value). No scored case had Rh or Ir.", "enthalpy_at_25_°C_eV": {"CCSD(T)": 9.79, "ωB97M-V": 10.11, "ωB97M(2)": 10.41}}}, "doses": [{"dose": "Ir(C2H4)2(acac)", "sum": "Ir(C2H4)2(acac)(g) + 3 O* → Ir(s) + 5 CO(g) + 15/2 H2(g) + 2 C2*", "steps": [{"step": "Ir(C2H4)2(acac)(g) → Ir(C2H4)2(acac)*", "rev-vdW-DF2": [-3.2, 0.0, 3.6, 3.6, 3.6], "r²SCAN+rVV10": [-3.92, 0.0, 3.6, 3.6, 3.6], "optB88-vdW": [-3.1, 0.0, 3.6, 3.6, 3.6], "RPBE": [-0.46, 0.0, 1.6, 0.8, 0.2]}, {"step": "Ir(C2H4)2(acac)* → Ir(C2H4)2* + acac*", "note": "Its top is the highest of several saddles.", "rev-vdW-DF2": [-2.22, 0.04, 13.0, 13.1, 13.1], "r²SCAN+rVV10": [-2.28, 0.17, 12.3, 12.7, 13.0], "optB88-vdW": [-2.11, 0.0, 13.0, 13.1, 13.1], "RPBE": [-2.51, 0.0, 13.0, 13.1, 13.1], "bonds_at_the_saddle": "Ir–O 2.66 Å", "log10_prefactor": 13.5}, {"step": "acac* → CH3C(CH)O* + CH3CO*", "rev-vdW-DF2": [-0.55, 0.65, 6.5, 7.7, 8.5], "r²SCAN+rVV10": [-0.6, 0.68, 6.2, 7.4, 8.3], "optB88-vdW": [-0.56, 0.64, 6.7, 7.8, 8.6], "RPBE": [-0.72, 0.66, 6.5, 7.6, 8.5], "bonds_at_the_saddle": "C–C 2.10 Å", "log10_prefactor": 13.4}, {"step": "Ir(C2H4)2* → Ir(C2H4)* + C2H4*", "rev-vdW-DF2": [-0.76, 0.13, 11.2, 11.5, 11.7], "r²SCAN+rVV10": [-0.77, 0.11, 11.4, 11.7, 11.8], "optB88-vdW": [-0.78, 0.15, 11.0, 11.3, 11.5], "RPBE": [-0.96, 0.13, 11.2, 11.5, 11.7], "bonds_at_the_saddle": "Ir–C 2.31 Å", "log10_prefactor": 12.6}, {"step": "CH3C(CH)O* → CH3CO* + CH*", "rev-vdW-DF2": [-0.5, 1.0, 2.5, 4.3, 5.5], "r²SCAN+rVV10": [-0.59, 1.05, 2.0, 3.9, 5.2], "optB88-vdW": [-0.44, 1.09, 1.6, 3.5, 4.9], "RPBE": [-0.51, 1.11, 1.4, 3.4, 4.7], "bonds_at_the_saddle": "C–C 1.78 Å", "log10_prefactor": 13.1}, {"step": "Ir(C2H4)* → Ir* + C2H4*", "rev-vdW-DF2": [0.06, 0.67, 5.2, 6.5, 7.3], "r²SCAN+rVV10": [0.06, 0.67, 5.3, 6.5, 7.3], "optB88-vdW": [0.07, 0.67, 5.2, 6.5, 7.3], "RPBE": [0.22, 0.84, 3.5, 5.0, 6.1], "bonds_at_the_saddle": "Ir–C 3.08 Å", "log10_prefactor": 12.4}, {"step": "CH3CO* → CH2CO* + H*", "times": "2", "rev-vdW-DF2": [0.04, 1.0, 3.5, 5.1, 6.2], "r²SCAN+rVV10": [0.0, 0.93, 4.3, 5.7, 6.8], "optB88-vdW": [0.1, 1.11, 2.3, 4.1, 5.4], "RPBE": [0.13, 1.13, 2.2, 4.0, 5.3], "bonds_at_the_saddle": "C–H 1.49 Å", "log10_prefactor": 13.9}, {"step": "CH2CO* → CO* + CH2*", "times": "2", "rev-vdW-DF2": [-1.27, 0.03, 12.3, 12.3, 12.3], "r²SCAN+rVV10": [-1.44, 0.0, 12.6, 12.6, 12.6], "optB88-vdW": [-1.28, 0.05, 12.1, 12.2, 12.2], "RPBE": [-1.38, 0.02, 12.4, 12.4, 12.4], "bonds_at_the_saddle": "C–C 1.54 Å", "log10_prefactor": 12.6}, {"step": "C2H4* → CH2CH* + H*", "times": "2", "rev-vdW-DF2": [-0.37, 0.27, 10.9, 11.2, 11.5], "r²SCAN+rVV10": [-0.5, 0.19, 11.7, 11.9, 12.0], "optB88-vdW": [-0.31, 0.34, 10.1, 10.6, 10.9], "RPBE": [-0.34, 0.3, 10.6, 11.0, 11.2], "bonds_at_the_saddle": "C–H 1.53 Å", "log10_prefactor": 13.6}, {"step": "CH2CH* → CH2C* + H*", "times": "2", "rev-vdW-DF2": [-0.17, 0.55, 8.1, 9.0, 9.5], "r²SCAN+rVV10": [-0.26, 0.52, 8.4, 9.2, 9.8], "optB88-vdW": [-0.08, 0.65, 7.1, 8.1, 8.8], "RPBE": [-0.07, 0.7, 6.5, 7.6, 8.4], "bonds_at_the_saddle": "C–H 1.36 Å", "log10_prefactor": 13.8}, {"step": "CH2C* → CHC* + H*", "times": "2", "rev-vdW-DF2": [-0.62, 0.27, 11.4, 11.6, 11.8], "r²SCAN+rVV10": [-0.75, 0.2, 12.0, 12.2, 12.3], "optB88-vdW": [-0.48, 0.4, 9.9, 10.4, 10.8], "RPBE": [-0.38, 0.5, 8.9, 9.6, 10.1], "bonds_at_the_saddle": "C–H 1.44 Å", "log10_prefactor": 14.0}, {"step": "CHC* → C2* + H*", "times": "2", "rev-vdW-DF2": [0.2, 1.07, 3.0, 4.9, 6.1], "r²SCAN+rVV10": [0.09, 1.04, 3.3, 5.1, 6.3], "optB88-vdW": [0.26, 1.13, 2.4, 4.3, 5.7], "RPBE": [0.26, 1.14, 2.4, 4.3, 5.6], "bonds_at_the_saddle": "C–H 1.53 Å", "log10_prefactor": 14.3}, {"step": "CH2* → CH* + H*", "times": "2", "rev-vdW-DF2": [-0.4, 0.49, 8.3, 9.0, 9.6], "r²SCAN+rVV10": [-0.51, 0.47, 8.5, 9.3, 9.8], "optB88-vdW": [-0.3, 0.57, 7.5, 8.4, 9.0], "RPBE": [-0.27, 0.56, 7.5, 8.4, 9.1], "bonds_at_the_saddle": "C–H 1.22 Å", "log10_prefactor": 13.4}, {"step": "CH* → C* + H*", "times": "3", "rev-vdW-DF2": [0.05, 0.94, 4.4, 6.0, 7.1], "r²SCAN+rVV10": [-0.08, 0.89, 4.9, 6.4, 7.4], "optB88-vdW": [0.09, 0.99, 3.9, 5.5, 6.7], "RPBE": [0.12, 0.99, 3.9, 5.5, 6.7], "bonds_at_the_saddle": "C–H 1.51 Å", "log10_prefactor": 14.2}, {"step": "C* + O* → CO*", "times": "3", "rev-vdW-DF2": [-0.77, 1.3, -0.9, 1.5, 3.2], "r²SCAN+rVV10": [-0.7, 1.4, -1.9, 0.7, 2.5], "optB88-vdW": [-0.83, 1.34, -1.3, 1.1, 2.9], "RPBE": [-1.08, 1.45, -2.5, 0.2, 2.1], "bonds_at_the_saddle": "C–O 1.97 Å", "log10_prefactor": 13.0}, {"step": "CO* → CO(g)", "times": "5", "rev-vdW-DF2": [2.45, 2.45, -9.7, -5.3, -2.3], "r²SCAN+rVV10": [2.71, 2.71, -12.5, -7.6, -4.2], "optB88-vdW": [2.4, 2.4, -9.1, -4.8, -1.9], "RPBE": [2.14, 2.14, -6.4, -2.6, 0.1], "log10_prefactor": 16.2}, {"step": "2 H* → H2*, with no saddle by assumption", "times": "15/2", "note": "Many starts of H2* fell apart as they relaxed on the learned potential PET-MAD, so the simulation lets it split and rejoin with no saddle, beside any path that has one. DFT didn't test that.", "reaction_energy_eV": {"rev-vdW-DF2": 1.48, "r²SCAN+rVV10": 1.76, "optB88-vdW": 1.35, "RPBE": 1.31}}, {"step": "H2* → H2(g)", "times": "15/2", "rev-vdW-DF2": [0.06, 0.06, 11.6, 11.6, 11.5], "r²SCAN+rVV10": [0.07, 0.07, 11.5, 11.5, 11.4], "optB88-vdW": [0.07, 0.07, 11.4, 11.4, 11.4], "RPBE": [-0.02, 0.0, 12.4, 12.2, 12.1], "log10_prefactor": 12.1}, {"step": "Ir* → Ir(s)", "reaction_energy_eV": {"rev-vdW-DF2": -0.52, "r²SCAN+rVV10": -0.51, "optB88-vdW": -0.49, "RPBE": -0.47}}]}, {"dose": "H2O", "sum": "7 H2O(g) + 2 C2* → 4 CO(g) + 7 H2(g) + 3 O*", "steps": [{"step": "H2O(g) → H2O*", "times": "7", "rev-vdW-DF2": [-0.72, 0.0, 5.3, 5.2, 5.2], "r²SCAN+rVV10": [-0.9, 0.0, 5.3, 5.2, 5.2], "optB88-vdW": [-0.71, 0.0, 5.3, 5.2, 5.2], "RPBE": [-0.29, 0.0, 5.3, 5.2, 5.2]}, {"step": "CCO* → CO* + C*", "times": "2", "rev-vdW-DF2": [-1.06, 0.35, 9.6, 10.2, 10.7], "r²SCAN+rVV10": [-1.23, 0.32, 9.9, 10.5, 10.9], "optB88-vdW": [-1.14, 0.31, 10.0, 10.6, 11.0], "RPBE": [-1.28, 0.14, 11.8, 12.0, 12.2], "bonds_at_the_saddle": "C–C 1.76 Å", "log10_prefactor": 13.3}, {"step": "CO* → CO(g)", "times": "4", "values": "as above"}, {"step": "C2* + O* → CCO*", "times": "2", "rev-vdW-DF2": [0.37, 2.06, -8.7, -4.8, -2.2], "r²SCAN+rVV10": [0.51, 2.23, -10.6, -6.4, -3.5], "optB88-vdW": [0.33, 2.04, -8.5, -4.7, -2.0], "RPBE": [0.2, 2.02, -8.3, -4.5, -1.9], "bonds_at_the_saddle": "C–O 2.04 Å", "log10_prefactor": 13.2}, {"step": "H2* → H2(g)", "times": "7", "values": "as above"}, {"step": "H2O* + O* → 2 OH*", "times": "7", "rev-vdW-DF2": [-0.44, 0.33, 9.3, 9.7, 10.0], "r²SCAN+rVV10": [-0.52, 0.4, 8.5, 9.1, 9.4], "optB88-vdW": [-0.45, 0.33, 9.2, 9.6, 9.9], "RPBE": [-0.38, 0.28, 9.8, 10.1, 10.3], "bonds_at_the_saddle": "O–H 1.16 Å, H–O 1.27 Å", "log10_prefactor": 12.6}, {"step": "OH* → H* + O*", "times": "14", "rev-vdW-DF2": [-0.29, 0.95, 4.5, 5.9, 7.0], "r²SCAN+rVV10": [-0.32, 0.99, 4.1, 5.6, 6.7], "optB88-vdW": [-0.26, 1.01, 3.9, 5.4, 6.5], "RPBE": [-0.27, 1.06, 3.2, 4.9, 6.1], "bonds_at_the_saddle": "O–H 1.39 Å", "log10_prefactor": 14.3}, {"step": "C* + O* → CO*", "times": "2", "values": "as above"}, {"step": "2 H* → H2*, with no saddle by assumption", "times": "7", "values": "as above"}]}]}, "competing_reactions": {"fastest_steps_of_each_reactant_and_ligand": {"Ir(C2H4)2(acac)*": [{"step": "Ir(C2H4)2(acac)* → Ir(C2H4)2* + acac*", "values": "as above"}, {"step": "Ir(C2H4)2(acac)* → Ir(C2H4)(acac)* + C2H4*", "note": "Its top is the highest of several saddles.", "rev-vdW-DF2": [-2.37, 0.22, 11.0, 11.5, 11.8], "r²SCAN+rVV10": [-2.45, 0.33, 9.9, 10.5, 11.0], "optB88-vdW": [-2.33, 0.14, 11.8, 12.2, 12.4], "RPBE": [-2.54, 0.0, 13.0, 13.1, 13.1], "bonds_at_the_saddle": "Ir–C 2.11 Å", "log10_prefactor": 13.4}, {"step": "Ir(C2H4)2(acac)* → Ir(CH3C(O)CC(CH3)O)(C2H4)2* + H*", "rev-vdW-DF2": [-1.66, 0.83, 6.0, 7.5, 8.5], "r²SCAN+rVV10": [-1.76, 0.93, 4.9, 6.6, 7.7], "optB88-vdW": [-1.49, 0.8, 6.4, 7.8, 8.8], "RPBE": [-1.42, 0.57, 8.8, 9.8, 10.5], "bonds_at_the_saddle": "C–H 1.52 Å", "log10_prefactor": 14.8}, {"step": "Ir(C2H4)2(acac)* → Ir(C2H4)2(acac)(g)", "rev-vdW-DF2": [3.2, 3.2, -14.2, -8.2, -4.0], "r²SCAN+rVV10": [3.92, 3.92, -21.9, -14.5, -9.4], "optB88-vdW": [3.1, 3.1, -13.1, -7.3, -3.2], "RPBE": [0.46, 0.46, 13.0, 13.1, 13.1], "log10_prefactor": 19.9}], "H2O*": [{"step": "acac* + H2O* → Hacac* + OH*", "rev-vdW-DF2": [-0.14, 0.28, 9.7, 10.0, 10.3], "r²SCAN+rVV10": [-0.18, 0.31, 9.3, 9.8, 10.0], "optB88-vdW": [-0.14, 0.22, 10.3, 10.6, 10.7], "RPBE": [0.02, 0.39, 8.5, 9.1, 9.5], "bonds_at_the_saddle": "O–H 1.27 Å, O–H 1.16 Å", "log10_prefactor": 12.5}, {"step": "H2O* + O* → 2 OH*", "values": "as above"}, {"step": "H2O* → H2O(g)", "rev-vdW-DF2": [0.72, 0.72, 7.8, 9.0, 9.7], "r²SCAN+rVV10": [0.9, 0.9, 5.9, 7.4, 8.4], "optB88-vdW": [0.71, 0.71, 8.0, 9.1, 9.8], "RPBE": [0.29, 0.29, 12.4, 12.8, 13.0], "log10_prefactor": 15.3}], "C2H4*": [{"step": "C2H4* → CH2CH* + H*", "values": "as above"}, {"step": "C2H4* → 2 CH2*", "rev-vdW-DF2": [-0.19, 1.06, 2.4, 4.3, 5.7], "r²SCAN+rVV10": [-0.26, 1.05, 2.5, 4.4, 5.7], "optB88-vdW": [-0.18, 1.08, 2.1, 4.1, 5.5], "RPBE": [-0.22, 1.05, 2.5, 4.4, 5.7], "bonds_at_the_saddle": "C–C 2.05 Å", "log10_prefactor": 13.6}, {"step": "C2H4* → C2H4(g)", "rev-vdW-DF2": [2.01, 2.01, -4.3, -0.7, 1.8], "r²SCAN+rVV10": [2.26, 2.26, -7.0, -2.9, -0.1], "optB88-vdW": [1.94, 1.94, -3.6, -0.1, 2.3], "RPBE": [1.32, 1.32, 3.0, 5.3, 7.0], "log10_prefactor": 17.0}], "acac*": [{"step": "acac* + H2O* → Hacac* + OH*", "values": "as above"}, {"step": "acac* → CH3C(O)CC(CH3)O* + H*", "rev-vdW-DF2": [-0.38, 0.55, 8.3, 9.2, 9.8], "r²SCAN+rVV10": [-0.44, 0.57, 8.1, 9.0, 9.7], "optB88-vdW": [-0.37, 0.57, 8.2, 9.1, 9.7], "RPBE": [-0.48, 0.51, 8.8, 9.6, 10.1], "bonds_at_the_saddle": "C–H 1.49 Å", "log10_prefactor": 14.1}, {"step": "acac* → CH3C(CH)O* + CH3CO*", "values": "as above"}]}, "the_precursor_alone": {"about": "One dose and purge of the precursor on the clean face at 400 °C, in rev-vdW-DF2's simulation.", "gases_given_off_less_taken_up_per_nm2": {"H2(g)": 12, "CO(g)": 3.4, "Ir(C2H4)2(acac)(g)": -1.7, "C2H4(g)": 0.52, "CH2CO(g)": 0.016, "C2H2(g)": 0.0058}, "left_on_each_nm2": {"C2*": 5.5}, "one_of_its_routes": "Ir(C2H4)2(acac)(g) → Ir(s) + 2 C2H4(g) + 2 CO(g) + 7/2 H2(g) + 3/2 C2*", "steps": [{"step": "Ir(C2H4)2(acac)(g) → Ir(C2H4)2(acac)*", "values": "as above"}, {"step": "Ir(C2H4)2(acac)* → Ir(C2H4)2* + acac*", "values": "as above"}, {"step": "acac* → CH3C(O)CC(CH3)O* + H*", "values": "as above"}, {"step": "CH3C(O)CC(CH3)O* → CH3C(O)CC(CH2)O* + H*", "rev-vdW-DF2": [-0.12, 0.86, 4.5, 5.8, 6.7], "r²SCAN+rVV10": [-0.32, 0.89, 4.1, 5.5, 6.5], "optB88-vdW": [0.01, 0.89, 4.2, 5.6, 6.6], "RPBE": [0.61, 1.15, 1.4, 3.2, 4.6], "bonds_at_the_saddle": "C–H 1.93 Å", "log10_prefactor": 13.4}, {"step": "CH3C(O)CC(CH2)O* → CH3C(O)CC(CH)O* + H*", "rev-vdW-DF2": [-0.3, 0.63, 7.4, 8.3, 9.0], "r²SCAN+rVV10": [-0.48, 0.54, 8.4, 9.1, 9.7], "optB88-vdW": [-0.16, 0.77, 5.9, 7.1, 8.0], "RPBE": [-0.13, 0.81, 5.5, 6.8, 7.7], "bonds_at_the_saddle": "C–H 1.43 Å", "log10_prefactor": 13.9}, {"step": "CH3C(O)CC(CH)O* → CH2C(O)CC(CH)O* + H*", "rev-vdW-DF2": [-0.44, 0.71, 6.0, 7.1, 7.9], "r²SCAN+rVV10": [-0.49, 0.65, 6.6, 7.6, 8.3], "optB88-vdW": [-0.41, 0.79, 5.1, 6.3, 7.2], "RPBE": [-0.4, 0.91, 3.8, 5.3, 6.3], "bonds_at_the_saddle": "C–H 1.37 Å", "log10_prefactor": 13.3}, {"step": "CH2C(O)CC(CH)O* → CH2C(O)CCO* + CH*", "rev-vdW-DF2": [-0.09, 1.33, 0.4, 2.8, 4.5], "r²SCAN+rVV10": [-0.07, 1.38, -0.2, 2.3, 4.1], "optB88-vdW": [-0.05, 1.35, 0.2, 2.6, 4.3], "RPBE": [-0.26, 1.31, 0.6, 3.0, 4.6], "bonds_at_the_saddle": "C–C 2.25 Å", "log10_prefactor": 14.5}, {"step": "Ir(C2H4)2* → Ir(C2H4)* + C2H4*", "values": "as above"}, {"step": "CH2C(O)CCO* → CHC(O)CCO* + H*", "rev-vdW-DF2": [-0.11, 0.64, 8.2, 9.2, 9.9], "r²SCAN+rVV10": [-0.22, 0.67, 7.8, 8.9, 9.6], "optB88-vdW": [-0.02, 0.67, 7.8, 8.9, 9.6], "RPBE": [-0.21, 0.47, 10.0, 10.7, 11.2], "bonds_at_the_saddle": "C–H 1.48 Å", "log10_prefactor": 14.8}, {"step": "CHC(O)CCO* → CHC(C)O* + CO*", "rev-vdW-DF2": [-1.73, 0.51, 8.3, 9.2, 9.9], "r²SCAN+rVV10": [-1.87, 0.59, 7.5, 8.5, 9.3], "optB88-vdW": [-1.75, 0.46, 8.8, 9.6, 10.2], "RPBE": [-2.02, 0.45, 9.0, 9.8, 10.3], "bonds_at_the_saddle": "C–C 1.93 Å", "log10_prefactor": 13.7}, {"step": "CHC(C)O* → CCO* + CH*", "rev-vdW-DF2": [-0.02, 0.92, 4.3, 5.9, 7.1], "r²SCAN+rVV10": [-0.06, 0.97, 3.8, 5.5, 6.7], "optB88-vdW": [0.04, 0.9, 4.4, 6.1, 7.2], "RPBE": [0.0, 0.91, 4.3, 5.9, 7.1], "bonds_at_the_saddle": "C–C 2.20 Å", "log10_prefactor": 14.0}, {"step": "Ir(C2H4)* → Ir* + C2H4*", "values": "as above"}, {"step": "C2H4* → C2H4(g)", "times": "2", "values": "as above"}, {"step": "CCO* → CO* + C*", "values": "as above"}, {"step": "CO* → CO(g)", "times": "2", "values": "as above"}, {"step": "CH* → C* + H*", "times": "1/2", "values": "as above"}, {"step": "CH* + C* → CHC*", "times": "3/2", "rev-vdW-DF2": [-0.23, 1.12, 1.4, 3.5, 4.9], "r²SCAN+rVV10": [-0.16, 1.18, 0.8, 3.0, 4.5], "optB88-vdW": [-0.19, 1.12, 1.4, 3.4, 4.9], "RPBE": [-0.15, 1.17, 0.9, 3.0, 4.5], "bonds_at_the_saddle": "C–C 2.28 Å", "log10_prefactor": 13.3}, {"step": "CHC* → C2* + H*", "times": "3/2", "values": "as above"}, {"step": "2 H* → H2*, with no saddle by assumption", "times": "7/2", "values": "as above"}, {"step": "H2* → H2(g)", "times": "7/2", "values": "as above"}, {"step": "Ir* → Ir(s)", "values": "as above"}]}, "by_thermodynamics": {"about": "Each reactant's most favourable overall reaction by itself or with the film, whatever its rate, among the calculated solids and this network's gases, by rev-vdW-DF2's free energy at 300 °C.", "Ir(C2H4)2(acac)": {"reaction": "Ir(C2H4)2(acac)(g) → Ir(s) + 17/4 C(s) + CO2(g) + 15/4 CH4(g)", "electronic energy, and free energy at 200, 300 and 400 °C with each gas at 1 bar, in eV": {"rev-vdW-DF2": [-4.35, -6.82, -7.28, -7.73], "r²SCAN+rVV10": [-4.37, -6.84, -7.31, -7.76], "optB88-vdW": [-4.28, -6.75, -7.21, -7.66], "RPBE": [-4.21, -6.68, -7.14, -7.59]}, "agreement": "The functionals agree on the sign at 300 °C, where they differ by up to 0.17 eV, or 2% of its mean size."}, "H2O": "none"}, "decomposition_in_the_gas": {"method": "Single points in Gaussian bases in our DFT code, on PBE0-D3(BJ) structures, for the single steps that a search with the learned potential OrbMol-v2 found likeliest. Saddles have transition-state theory's rates, and bonds that break without one a ceiling, from rejoining at every collision. The rates are for 10 Pa of the vapour in 100 Pa of N2, and are forward ones alone, so less is lost where the products rejoin. Surfaces, chains and routes of several steps aren't counted, and can be far faster. Against 5 measured rates of silanes' and aluminium alkyls' eliminations at high pressure, the rates were off by a mean factor of 18.1 in ωB97M-V, 19.8 in PBE0-D3(BJ) and 86.0 in r²SCAN-D4. As free-energy barriers, in ωB97M-V, 8 differences between them of over 0.2 eV (0.68 on average) were 29% off, and 100% had the right sign. So ωB97M-V missed our pass mark (tenfold, with differences under 50% off and 85% right in sign). No transition metal's rate was checked, nor the slowing at low pressure. These rates aren't in the simulation.", "Ir(C2H4)2(acac)": {"no_result": "It isn't given here."}, "H2O": {"fastest_at_400_°C": "H2O → OH + H", "log10 of a ceiling on the calculated channels' forward rate per second at 200, 300 and 400 °C": {"ωB97M-V": [-45.4, -36.0, -29.4], "PBE0-D3(BJ)": [-44.1, -35.0, -28.5], "r²SCAN-D4": [-44.1, -34.9, -28.5], "ωB97M(2)": [-45.7, -36.3, -29.6], "CCSD(T)": [-45.7, -36.3, -29.6]}}}}, "simulated_growth": {"about": "Simulated every 25 °C. Growth is the metal's atoms a nm² in the last cycle, and counts from 0.15. It's unlimited, as in chemical vapour deposition, if it's over 30 or if a dose of the precursor by itself still deposits over a quarter as much after 200 to 1,900 s of it, on the shared steps, which lack any traps or routes that this cycle's add. That deposit may then still be changing, by tenfold or more. What one reactant deposits otherwise is named at about that share, and etching is a net loss of the metal. Such rates assume an endless supply of gas. Self-limited growth needn't be saturated, since the cycle may clear the residues that stop a reactant by itself. A window is where growth is self-limited, the metal's share of the deposit is within 9 at.% of the film's, the precursor doesn't go on depositing with its residues, and no foreign solid is named. One is named only if it's favoured at the end of every dose (in unlimited growth, of the precursor's), among the elements and the incomplete set of compounds, nearly all binary, that were calculated. The face also has to hold over one atom a nm² of each of its foreign elements, even if only in whole ligands, so a solid may be favoured within a window too. Of several, the one that gains most for each of its atoms is named, though another may be more stable. All four functionals put every checked deposition from a halide, a carbonyl or RuO4 too far uphill, by about half of its enthalpy's mean size, so a lack of growth, or etching, may be false even where they agree.", "doubt": "In the model all sites are alike, and each fragment and top has the best place that was found, so on this face every site can act as the step's edge, and the terraces have no paths of their own. The precursor's carbon has no sink in the model's main runs, so any that stays shuts the face, and limits the growth by assumption. A lack of deposition by the precursor alone, or a window's upper end, is therefore no sign that it's stable. In the other limit, if its carbon can also become graphite with no barrier, which may be too easy, the precursor alone first goes on depositing at 200 °C in rev-vdW-DF2. Only bare C atoms and chains become graphite, so any other fragments can jam the face, and delay that by over 100 K. Whether rev-vdW-DF2 has a window rests on which adsorbates are assumed to crowd each other.", "rev-vdW-DF2": {"outcomes": {"50 to 150 °C": "no growth of Ir, with solid C favoured", "175 to 200 °C": "self-limited growth, with solid C favoured", "225 to 650 °C": "self-limited growth"}, "°C": [100, 150, 200, 250, 300, 350, 400], "Ir in a cycle": [0, 0, 0.81, 2.2, 2.4, 2.5, 2.5], "Ir from the precursor alone, with no sink for its carbon": [0, 0, 0, 0, 0, 0, 0], "Ir from the precursor alone, if its residues can form solids, and its carbon graphite, with no barrier": [0, 0.017, 5.7, 8.9, 83, 1200, 8700], "still_changing_in_the_last_cycle": "150 °C", "C left in broken ligands by its first dose": [15, 15, 14, 12, 11, 11, 11], "at_150_°C_where_the_cycles_give_no_growth": {"left_on_each_nm2": {"CH3C(CH)O*": 5.7, "H*": 3.8, "O*": 3.4}, "most_limiting_step": "CH3C(CH)O* → CH3CO* + CH*, in the dose and purge of H2O. Its barrier on the bare face is 1.00 eV. Made ten times faster both ways, it raises the growth a few cycles later from 0.0022 to 0.037, the most of 1 tried that pile up no residue. Over the last 20 of 200 more cycles the mean growth is 0.049 with that haste, and 0.0019 without."}}, "r²SCAN+rVV10": {"outcomes": {"50 to 175 °C": "no growth of Ir, with solid C favoured", "200 to 225 °C": "self-limited growth, with solid C favoured", "250 to 650 °C": "self-limited growth"}, "°C": [100, 150, 200, 250, 300, 350, 400], "Ir in a cycle": [0, 0.013, 0.2, 2.5, 2.1, 2.4, 2.5], "Ir from the precursor alone, with no sink for its carbon": [0, 0, 0, 0, 0, 0, 0], "Ir from the precursor alone, if its residues can form solids, and its carbon graphite, with no barrier": [0, 0, 0.027, 6.0, 8.1, 61, 810], "still_changing_in_the_last_cycle": "125 and 175 °C", "C left in broken ligands by its first dose": [15, 14, 15, 14, 12, 11, 11], "at_175_°C_where_the_cycles_give_no_growth": {"left_on_each_nm2": {"CH3C(CH)O*": 4.8, "O*": 3.6, "H*": 2.7, "CH2C(O)CC(CH)O*": 0.35}, "most_limiting_step": "None was confirmed. Making CH2C(O)CC(CH)O* → CH2C(O)CCO* + CH* ten times faster both ways raises the growth a few cycles later from 0.052 to 0.13, the most of 28 tried that pile up no residue, but that gain fades. Over the last 20 of 200 more cycles the mean growth is 0.0036 with that haste, and 0.0053 without. No other step was followed so long."}}, "optB88-vdW": {"outcomes": {"50 to 175 °C": "no growth of Ir, with solid C favoured", "200 °C": "self-limited growth, with solid C favoured", "225 to 650 °C": "self-limited growth"}, "°C": [100, 150, 200, 250, 300, 350, 400], "Ir in a cycle": [0, 0.02, 1.0, 2.5, 2.7, 2.8, 2.8], "Ir from the precursor alone, with no sink for its carbon": [0, 0, 0, 0.014, 0.017, 0.025, 0.064], "Ir from the precursor alone, if its residues can form solids, and its carbon graphite, with no barrier": [0, 0.005, 0.017, 9.7, 22, 330, 3900], "earlier_cycles_that_did_grow_where_the_last_doesn't,_if_ten_or_more": {"175 °C": 16}, "C left in broken ligands by its first dose": [16, 16, 15, 12, 11, 11, 11], "at_175_°C_where_the_cycles_give_no_growth": {"left_on_each_nm2": {"CH3C(CH)O*": 5.6, "O*": 4.4}, "most_limiting_step": "CH2C(O)CC(CH)O* → CH2C(O)CCO* + CH*, in the dose and purge of H2O. Its barrier on the bare face is 1.35 eV. Made ten times faster both ways, it raises the growth a few cycles later from 0.0037 to 0.31, the most of 4 tried that pile up no residue. Over the last 20 of 200 more cycles the mean growth is 0.27 with that haste, and 0.0037 without."}}, "RPBE": {"outcomes": {"50 to 200 °C": "no growth of Ir, with solid C favoured", "225 to 250 °C": "no growth of Ir", "275 to 650 °C": "self-limited growth"}, "°C": [100, 150, 200, 250, 300, 350, 400], "Ir in a cycle": [0.015, 0.013, 0.013, 0.08, 0.32, 0.44, 0.81], "Ir from the precursor alone, with no sink for its carbon": [0.014, 0.013, 0.011, 0.011, 0.011, 0.011, 0.012], "Ir from the precursor alone, if its residues can form solids, and its carbon graphite, with no barrier": [0.015, 0.013, 0.016, 0.051, 0.23, 0.89, 2.3], "still_changing_in_the_last_cycle": "75 °C", "C left in broken ligands by its first dose": [7.2, 6.9, 5.2, 4.6, 3.9, 3.2, 3.3], "at_250_°C_where_the_cycles_give_no_growth": {"left_on_each_nm2": {"O*": 3.6, "CO*": 2.5, "C2*": 0.26}, "most_limiting_step": "CO* + O* → CO2*, in the dose and purge of H2O. Its barrier on the bare face is 1.84 eV. Made ten times faster both ways, it raises the growth a few cycles later from 0.08 to 0.18, the most of 34 tried that pile up no residue. Over the last 20 of 200 more cycles the mean growth is 0.18 with that haste, and 0.08 without."}}, "rev-vdW-DF2, if every adsorbate crowds every other": {"50 to 475 °C": "no growth of Ir, with solid C favoured", "500 °C": "self-limited growth, with solid C favoured", "525 to 650 °C": "self-limited growth"}}, "one_simulated_cycle": {"about": "Cycle 3 of rev-vdW-DF2's simulation at 325 °C, on each nm². Only the largest amounts are given.", "doses": [{"dose": "Ir(C2H4)2(acac)", "gases_given_off_less_taken_up": {"H2(g)": 12, "CO(g)": 7.6, "Ir(C2H4)2(acac)(g)": -2.5, "H2O(g)": 2.0, "C2H4(g)": 1.9, "CH2CO(g)": 0.062, "CO2(g)": 0.021}, "left_after_its_purge": {"C2*": 5.3, "O*": 0.074}}, {"dose": "H2O", "gases_given_off_less_taken_up": {"H2(g)": 25, "H2O(g)": -25, "CO2(g)": 9.6, "CO(g)": 1.1}, "left_after_its_purge": {"O*": 4.9}}]}, "simulated_window_up_to_400_°C": {"rev-vdW-DF2": "225 to 400 °C", "r²SCAN+rVV10": "250 to 400 °C", "optB88-vdW": "225 to 400 °C", "RPBE": "275 to 400 °C", "agreement": "All have one, and share 275 to 400 °C.", "rev-vdW-DF2, if every adsorbate crowds every other": "none", "what the precursor's own deposition leaves of each window if its carbon can also become graphite with no barrier": {"rev-vdW-DF2": "none", "r²SCAN+rVV10": "none", "optB88-vdW": "none", "RPBE": "275 °C"}, "caveat": "Within rev-vdW-DF2's window, a long dose of the precursor by itself favours solid C. It might go on decomposing on that solid, which the model can't show, so a real window may end far lower.", "solids_within_a_cycle": "At 325 °C rev-vdW-DF2 favours solid C after Ir(C2H4)2(acac), by 1.05 eV an atom. The model keeps such atoms on top, for another dose to remove, so a real film may be less pure, or that solid.", "self-limited growth, without the window's other conditions": {"rev-vdW-DF2": "175 to 400 °C", "r²SCAN+rVV10": "200 to 400 °C", "optB88-vdW": "200 to 400 °C", "RPBE": "275 to 400 °C"}}}